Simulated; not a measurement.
{"formula": "C2H8Fe2N8O7S4", "space_group": "P-1", "property": "relaxed structure and formation energy", "method": {"name": "r²SCAN+rVV10", "program": "dft", "known_error": "On molecular and organic crystals with hydrogen in our tests, none with a Hubbard U, it put 14 formation energies 0.1 eV per atom below their measured enthalpies, and made volumes 5% too small, on average. Its competing phases and elements may have used any of our builds. Put on one zero, their energies agreed within 0.13 meV per atom in nine of ten, but about one magnetic run in fifty ended in another state."}, "notes": ["The hull is built from a list of measured and predicted phases of these elements, in the same method. Most of those were relaxed by a learned potential and then loosely by DFT, which in a few left the potential's cell as it was.", "In our tests the cohesive energies of 22 transition metals missed by 0.4 eV per atom on average, and a compound carries its elements' errors in proportion.", "The formation energy leaves out zero-point energy, which matters with so much hydrogen, and in our tests those of compounds rich in N–H bonds lay 0.06 to 0.19 eV per atom below their measured enthalpies.", "The cohesive energy is relative to free atoms, and not to free molecules.", "An organic compound can lie far above the hull and still keep, since its bonds change only over high barriers.", "The groups are judged by their atoms' distances, and leave out bonds to metals.", "A label such as Fe1 counts that element's sites, in the structure's order.", "Our list of phases has no other structure of this formula, so none was compared.", "Without a U, the gap in r²SCAN+rVV10 of a compound with moments on an open d shell can be several times too narrow.", "r²SCAN+rVV10 can choose the wrong magnetic order, or give one to a crystal that really has none."], "caution": "Some of these results are doubtful; see the notes after them.", "structure": {"cell": {"a": 6.226, "b": 10.239, "c": 12.039, "alpha": 87.33, "beta": 87.84, "gamma": 88.35}, "sites": [["Fe", "2i", 0.0998, 0.0052, 0.3969], ["Fe", "2i", 0.2407, 0.233, 0.98], ["C", "2i", 0.2797, 0.3514, 0.7239], ["C", "2i", 0.4132, 0.3758, 0.175], ["O", "2i", 0.0923, 0.6542, 0.6546], ["O", "2i", 0.0828, 0.9108, 0.8041], ["O", "2i", 0.1622, 0.8767, 0.046], ["O", "2i", 0.1916, 0.6021, 0.4634], ["O", "2i", 0.3806, 0.7707, 0.5545], ["O", "2i", 0.4602, 0.0581, 0.1268], ["O", "2i", 0.4578, 0.0417, 0.6372], ["N", "2i", 0.0073, 0.8149, 0.0453], ["N", "2i", 0.0277, 0.9482, 0.717], ["N", "2i", 0.0682, 0.3629, 0.7385], ["N", "2i", 0.3484, 0.3315, 0.2748], ["N", "2i", 0.3618, 0.9743, 0.3851], ["N", "2i", 0.3704, 0.3988, 0.6297], ["N", "2i", 0.3839, 0.1301, 0.0613], ["N", "2i", 0.3797, 0.6173, 0.8526], ["H", "2i", -0.0033, 0.3294, 0.8102], ["H", "2i", 0.0245, 0.6021, 0.3244], ["H", "2i", 0.1882, 0.3297, 0.2947], ["H", "2i", 0.2795, 0.4412, 0.5691], ["H", "2i", 0.2662, 0.6371, 0.795], ["H", "2i", 0.3354, 0.5734, 0.9269], ["H", "2i", 0.4543, 0.2978, 0.3331], ["H", "2i", 0.4703, 0.6151, 0.3875], ["S", "2i", 0.0636, 0.1648, 0.5163], ["S", "2i", 0.1797, 0.7035, 0.5465], ["S", "2i", 0.2173, 0.4213, 0.0786], ["S", "2i", 0.4456, 0.2775, 0.8217]], "relaxed_in": "r²SCAN+rVV10", "before_relaxation": {"source": "a measured one from the Crystallography Open Database", "space_group": "P-1", "cell": {"a": 6.271, "b": 10.413, "c": 12.191, "alpha": 86.46, "beta": 88.36, "gamma": 87.61}, "sites": [["Fe", "2i", 0.0961, 0.0042, 0.3972], ["Fe", "2i", 0.2382, 0.2394, 0.9803], ["C", "2i", 0.2756, 0.3505, 0.722], ["C", "2i", 0.4091, 0.3781, 0.1753], ["O", "2i", 0.0932, 0.656, 0.655], ["O", "2i", 0.0988, 0.9156, 0.8035], ["O", "2i", 0.1655, 0.8656, 0.0446], ["O", "2i", 0.1946, 0.6079, 0.4673], ["O", "2i", 0.375, 0.7721, 0.5582], ["O", "2i", 0.4503, 0.0543, 0.1244], ["O", "2i", 0.4612, 0.0448, 0.6384], ["N", "2i", 0.0104, 0.8062, 0.044], ["N", "2i", 0.0366, 0.9504, 0.717], ["N", "2i", 0.066, 0.3651, 0.735], ["N", "2i", 0.3452, 0.3336, 0.2731], ["N", "2i", 0.3601, 0.9729, 0.3846], ["N", "2i", 0.3651, 0.3929, 0.6276], ["N", "2i", 0.3807, 0.1328, 0.0619], ["N", "2i", 0.3856, 0.6149, 0.8506], ["H", "2i", 0.0047, 0.3383, 0.7957], ["H", "2i", 0.0088, 0.5986, 0.3171], ["H", "2i", 0.211, 0.3296, 0.2889], ["H", "2i", 0.2872, 0.4289, 0.5766], ["H", "2i", 0.2917, 0.6398, 0.8029], ["H", "2i", 0.3458, 0.5855, 0.9151], ["H", "2i", 0.4375, 0.3084, 0.3215], ["H", "2i", 0.4989, 0.6156, 0.3826], ["S", "2i", 0.0636, 0.1651, 0.5136], ["S", "2i", 0.1788, 0.7059, 0.5488], ["S", "2i", 0.2153, 0.4255, 0.0782], ["S", "2i", 0.4401, 0.2772, 0.8207]]}}, "values": {"formation_energy_eV_per_atom": -0.424, "energy_above_hull_meV_per_atom": 337, "cohesive_energy_eV_per_atom": 4.12, "band_gap_eV": 1.88, "gap_is_direct": true, "least_direct_gap_eV": 1.88, "density_g_per_cm3": 2.15, "volume_Å3_per_atom": 12.35, "magnetic_order": "antiferromagnetic", "kind_of_order_is_decided_in_this_method": true, "net_moment_μB_per_formula_unit": 0.0, "covalent_groups_of_non_metals_per_formula_unit": {"CH4N2S": 2, "S2O3": 1, "NO": 4}, "dimensions_of_bonding": 0, "is_polar": false, "nearest_neighbours_Å": {"N–H": 1.01, "O–N": 1.15, "C–N": 1.32, "O–S": 1.45, "Fe–N": 1.65, "C–S": 1.73, "S–S": 2.13}, "neighbours": {"Fe1": "2 N at 1.65 Å (118° apart), 2 S at 2.23 and 2.24 Å and 1 Fe at 2.73 Å [FeN₂S₂ tetrahedron, angles 105 to 118°]", "Fe2": "2 N at 1.67 and 1.68 Å (115° apart) and 2 S at 2.29 and 2.31 Å [FeN₂S₂ tetrahedron, uneven bonds, angles 103 to 115°]", "C1 and C2": "2 N at 1.32 to 1.33 Å (119 to 121° apart) and 1 S at 1.73 to 1.75 Å", "O1, O4 and O5": "1 S at 1.45 to 1.47 Å", "O2, O3, O6 and O7": "1 N at 1.15 to 1.17 Å", "N1, N2, N5 and N7": "1 O at 1.15 to 1.17 Å and 1 Fe at 1.65 to 1.68 Å (O–N–Fe 162 to 171°)", "N3, N4, N6 and N8": "2 H at 1.01 to 1.02 Å (118 to 119° apart) and 1 C at 1.32 to 1.33 Å", "H1": "1 N at 1.01 Å, facing 1 N at 2.23 Å (N–H···N 149°)", "H2, H4 and H5": "1 N at 1.01 to 1.02 Å, facing 1 O at 2.00 to 2.11 Å (N–H···O 152 to 166°)", "H3, H7 and H8": "1 N at 1.01 to 1.02 Å, facing 1 O at 1.83 to 1.94 Å (N–H···O 160 to 174°)", "H6": "1 N at 1.01 Å, facing 1 S at 2.45 Å (N–H···S 166°)", "S1": "1 S at 2.13 Å and 2 Fe at 2.23 and 2.24 Å", "S2": "3 O (1 at 1.45 and 2 at 1.47 Å) and 1 S at 2.13 Å", "S3 and S4": "1 C at 1.73 to 1.75 Å and 1 Fe at 2.29 to 2.31 Å (C–S–Fe 97 to 108°)"}, "lowest_mixture_of_other_formulas": [{"formula": "NH4HCO3", "space_group": "Pccn", "share_of_atoms": 0.466, "formation_energy_eV_per_atom": -0.965, "structure_is_from": "the Materials Project"}, {"formula": "N2", "space_group": "P4_2/mnm", "share_of_atoms": 0.205, "formation_energy_eV_per_atom": -0.047, "structure_is_from": "the Materials Project"}, {"formula": "FeS2", "space_group": "Pnnm", "share_of_atoms": 0.175, "formation_energy_eV_per_atom": -0.57, "structure_is_from": "the Materials Project"}, {"formula": "NH4Fe(SO4)2", "space_group": "R3", "share_of_atoms": 0.1, "formation_energy_eV_per_atom": -1.276, "structure_is_from": "the Materials Project"}, {"formula": "CO2", "space_group": "Pa-3", "share_of_atoms": 0.054, "formation_energy_eV_per_atom": -1.384, "structure_is_from": "the Materials Project"}], "energy_above_that_mixture_meV_per_atom": 337}, "measured": ["Measured at 100 K: a = 6.271 Å, b = 10.413 Å, c = 12.191 Å, α = 86.46°, β = 88.36° and γ = 87.61° (Sanina et al., New Journal of Chemistry, 2014; COD 7054550). The relaxed volume is 3.5% smaller. In the measured cell, the relaxed fractional coordinates put every atom but H within 0.12 Å of its measured place, and every H within 0.21 Å. A measured place of H is often rough, above all where it was found with X-rays, which hardly see H and put it too near the atom that it is bonded to.", "Measured: volume 12.80 Å³/atom (100 K, diffraction)."], "notes_on_the_results": {"notes": ["DFT reaches this structure both by itself and after a learned potential has taken the relaxation's first steps. No distortion of lower symmetry was looked for, except any that an order of spins or orbitals brings, so the crystal may be unstable against one.", "Some of its opposed spins lie within one molecule or ion, so they may only be paired there, with no long-range order.", "The strongest bonds, judged by their lengths, form separate FeC₂O₂N₆H₈S₂ and Fe₂N₄S₄O₁₀ groups, and the shortest contact between those is O–H at 1.83 Å. Between atoms other than H it is O–N at 2.84 Å.", "The formation energy is relative to ferromagnetic bcc Fe, graphite, O₂ molecules, N₂ molecules, H₂ molecules and orthorhombic S₈.", "The FeS₂ in the mixture lies 7 meV per atom below its usual form, which is in space group Pa-3 (COD 7700358).", "The relaxed crystal is itself among the listed phases, and the Materials Project or the COD lists a sample in its space group.", "The band gap is direct, at the zone-boundary point k = (0.5, 0, 0.5). Here k is in the reciprocal axes of the conventional cell."]}, "run_times": {"relaxation_and_ground_state": ["The learned potential PET-OMat, first guess at the structure, which DFT may not use (62 atoms): 47 s on 4 vCPUs (AMD EPYC).", "r²SCAN+rVV10 single point, 40 runs: from 13 s (62 atoms, 8 k-points, light settings) to 3.0 min (124 atoms, 4 k-points, spin-polarised, light settings) on 4 vCPUs, summing to 43 min.", "r²SCAN+rVV10 single point, 44 runs (spin-polarised): from 12 s (124 atoms, 6 k-points, light settings) to 1.7 min (62 atoms, 48 k-points, light settings) on 16 vCPUs, summing to 33 min.", "r²SCAN+rVV10 single point, 11 runs (spin-polarised, light settings): from 4 s (124 atoms, 6 k-points) to 6 s (124 atoms, 32 k-points) on one H100 GPU, summing to 51 s.", "r²SCAN+rVV10 relaxation, 11 runs (62 atoms): from 26 s (32 k-points, 2 steps) to 6.4 min (60 k-points, spin-polarised, 20 steps) on 16 vCPUs, summing to 25 min.", "r²SCAN+rVV10 relaxation, 7 runs (62 atoms): from 4 s (32 k-points, 2 steps) to 16 s (16 k-points, spin-polarised, 13 steps) on one H100 GPU, summing to 71 s.", "r²SCAN+rVV10 single point with band energies, 2 runs (62 atoms, 60 k-points, spin-polarised): 1.8 min (bands at 24 k-points) and 2.6 min (bands at 64 k-points) on 16 vCPUs (AMD EPYC).", "r²SCAN+rVV10 single point with band energies (62 atoms, 60 k-points, bands at 15 k-points, spin-polarised): 8 s on one H100 GPU.", "Together these used 20 vCPU-hours and 2.2 min of an H100."]}}